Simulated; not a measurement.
{"material": "HfO2 with La on 6.25% of the cation sites and compensating vacancies on 1.56% of the O sites, as a (001) film at +3% biaxial strain", "wanted": "its permittivity, stiffness and piezoelectric constants", "series": ["Fluorite oxides with 2 La on cation sites and 1 anion vacancy, in a cell of 32 formula units, as a (001) film at +3% strain: the host changes", "HfO2 with 2 X on cation sites and 1 anion vacancy, in a cell of 32 formula units, as a (001) film at +3% strain: the element X changes", "HfO2 with 2 La on cation sites and 1 anion vacancy, in a cell of 32 formula units, as a (001) film: the strain changes"], "method": "Plane-wave PAW DFT in our DFT code, at 0 K, in a neutral periodic cell of 32 formula units, Hf30La2O63, with a smooth cutoff centred at 570 eV (510 in HSE06). Structures were searched with the learned potential PET-MAD, and relaxed on the forces of r²SCAN+rVV10. The cations are in one fixed quasi-random arrangement. Vacancies and guest anions are on the lowest sites that a search of each stress-free phase found. The search for the tetragonal phase leans against forms in which Hf and Zr lose their eighth bond, so such a form can lie lower. The film is a bulk cell with no surfaces, whose plane is held at this strain from the same composition's stress-free polar phase (positive is tensile). It can stretch and shear out of that plane. The other phases are clamped to that plane, each in the lowest of the orientations that fit it best. One that wasn't found may last in an orientation that fits less well. Values in r²SCAN, PBEsol and LDA are each relaxed again in that functional, on its own lattice. Gaps are between the last filled and the first empty level on four k-points that include Γ, after a search for lower electronic states, and HSE06's are on the r²SCAN+rVV10 structures. Optical permittivities and Born charges are by perturbation theory, on k-points that our DFT code refines. The ions' harmonic response, the stiffness and the Berry phases are by finite differences on the k-point (¼, ¼, ¼).", "definitions": "Permittivities are relative and at fixed strain, stiffnesses are at fixed field, and piezoelectric constants are the proper ones. All are those of one domain, with no part from moving walls, hopping defects or a change of phase. Axes 1, 2 and 3 are x, y and z, which lie along or near each cell's a, b and c. In the polar phase a is the long axis, and c points along the polarisation as counted from the fluorite structure. The tetragonal phase has a cell like the fluorite's, and its fourfold axis is that of its largest shift, which is usually a. d33f is along the normal of the film, with the plane across it clamped. A mean is a third of the trace. Stiffnesses are the slopes of the stress in the strained state, and C13 is that of σ3. The effective polar frequency is that at which one vibration with all the Born charges' strength would give the ions' part of the permittivity. The shifts are means along axis 3, for a field or a strain along it, and linearity is tested only there. Coordinations are Hoppe's effective ones.", "known_errors": ["Mean errors of r²SCAN+rVV10 against measurements at room temperature, with marks that were set beforehand: monoclinic and polar fluorites' static permittivity, 17% on 4 values (mark 25%); bulk yttria-stabilised zirconia's static permittivity, 21% on 4 values (mark 20%) and 44% on 1 change with doping, which misses; doped tetragonal and cubic films' static permittivity, 41% on 6 values (mark 25%), which misses; yttria-stabilised zirconia's optical permittivity, 9% on 1 value (mark 10%).", "For HfO2 and its alloys alone, the sizes were off by these amounts: static permittivity −31 to +145% (8 values).", "For ZrO2 and its alloys alone, the sizes were off by these amounts: static permittivity −11 to +27% (6 values); optical permittivity +9% (1 value).", "Laboratories differ by up to about half on these permittivities. Stiffnesses, piezoelectric constants, strained films and uncompensated vacancies weren't checked against measurements.", "Against denser k-meshes, in one or two doped cells, the semilocal permittivities, stiffnesses and e33 moved by 0.2% at most, and the shears' e by under 2%, but the one k-point splits tetragonal HfO2's two equal principal values by up to 6%.", "In 16 polar cells VASP, along our DFT code's patterns of shifts, differed on average by 2.9% in the ions' part of ε33, 3.7% in e33 and 0.6% in C33.", "In 3 doped hafnias, the standard deviation between two or three quasi-random arrangements was 0 to 2% in the monoclinic phase's mean static permittivity, 1 to 5% in the polar one's, 18 to 39% in the tetragonal one's and 7 to 43% in e33.", "In 5 doped zirconias, the standard deviation between two or three quasi-random arrangements was 0 to 1% in the monoclinic phase's mean static permittivity, 1 to 10% in the polar one's, 2 to 7% in the tetragonal one's and 3 to 32% in e33."], "doubts": ["Some of these results are doubtful; see the notes after them."], "phases": {"polar orthorhombic (Pca2₁)": {"mean_static_permittivity": {"r²SCAN+rVV10": 26.7, "PBEsol": 28.7, "LDA": 25.8}, "static_permittivity_normal_to_the_film": {"r²SCAN+rVV10": 28.4, "PBEsol": 30.3, "LDA": 25.9}, "static_permittivity_11_22_33": {"r²SCAN+rVV10": [21.2, 30.7, 28.4], "PBEsol": [22.4, 33.4, 30.3], "LDA": [22.0, 29.6, 25.9]}, "mean_optical_permittivity": {"r²SCAN+rVV10": 4.66, "PBEsol": 5.06, "LDA": 5.11}, "e33_C_per_m2": {"r²SCAN+rVV10": -2.94, "PBEsol": -2.98, "LDA": -2.43}, "e31_C_per_m2": {"r²SCAN+rVV10": -5.19, "PBEsol": -5.36, "LDA": -3.41}, "e32_C_per_m2": {"r²SCAN+rVV10": -2.75, "PBEsol": -2.86, "LDA": -2.11}, "e15_C_per_m2": {"r²SCAN+rVV10": -1.02, "PBEsol": -1.02, "LDA": -0.77}, "e24_C_per_m2": {"r²SCAN+rVV10": 0.07, "PBEsol": 0.11, "LDA": 0.31}, "d33f_pm_per_V": {"r²SCAN+rVV10": -10.59, "PBEsol": -12.8, "LDA": -7.74}, "C11_C22_C33_GPa": {"r²SCAN+rVV10": [34, 306, 305], "PBEsol": [21, 288, 289], "LDA": [193, 333, 321]}, "C23_C13_C12_GPa": {"r²SCAN+rVV10": [79, -3, -18], "PBEsol": [73, -7, -24], "LDA": [101, 60, 48]}, "C44_C55_C66_GPa": {"r²SCAN+rVV10": [79, 32, 79], "PBEsol": [74, 24, 74], "LDA": [82, 54, 90]}, "gap_eV": {"r²SCAN+rVV10": 3.94, "PBEsol": 3.51, "LDA": 3.41, "HSE06": 5.02}, "lattice_constants_A": {"r²SCAN+rVV10": [5.421, 5.195, 5.013], "PBEsol": [5.417, 5.195, 5.009], "LDA": [5.368, 5.153, 4.951]}, "no_value": {"r²SCAN": "It relaxed to a structure nearer to the monoclinic phase. It ended 0.15 Å rms from the pure monoclinic phase, with 0 atoms over 0.7 Å from its sites, and 16% of the way to the Pbcn phase."}, "what_explains_them_in_r²SCAN+rVV10": {"angles_deg": [89.7, 90.2, 90.0], "volume_per_cation_site_A3": 35.29, "density_g_per_cm3": 9.763, "by_element": {"La": {"coordination": 6.5, "bond_A": 2.415, "bader_charge_e": 2.15, "mean_born_charge_e": 4.24, "shift_against_O_pm_per_MV_per_cm": 1.07, "shift_against_O_pm_per_percent_of_strain": -2.64}, "Hf": {"coordination": 6.3, "bond_A": 2.135, "bader_charge_e": 2.73, "mean_born_charge_e": 5.18, "shift_against_O_pm_per_MV_per_cm": 1.08, "shift_against_O_pm_per_percent_of_strain": -1.88}, "O": {"coordination": 3.1, "bond_A": 2.142, "bader_charge_e": -1.37, "mean_born_charge_e": -2.6}}, "mean_stress_in_the_plane_GPa": 10.1, "anions'_mean_polar_shift_A": 0.227, "vacancies'_and_guest_anions'_sites": [{"what": "anion vacancy", "bonded_sites": ["Hf", "Hf", "La"], "nearest_dopant_A": 2.1}], "effective_polar_frequency_per_cm": 258, "ions'_part_of_the_permittivity_33": {"linear": 23.8, "between fields of ±1 MV/cm": 23.8}, "with_the_ions_clamped": {"e33_C_per_m2": 0.49, "C33_GPa": 407}, "ions'_part_of_e33_C_per_m2": {"linear": -3.43, "between strains of ±0.5%": -3.46}}}, "tetragonal (P4₂/nmc)": {"not_found": "It relaxed to a structure nearer to the monoclinic phase. It ended 0.15 Å rms from the pure monoclinic phase, with 0 atoms over 0.7 Å from its sites, and 13% of the way to the tetragonal phase."}, "monoclinic (P2₁/c)": {"orientation": "It has its long axis (when stress-free) in the film's plane and its twofold axis in the film's plane.", "mean_static_permittivity": {"r²SCAN+rVV10": 18.9, "r²SCAN": 19.4, "PBEsol": 19.6, "LDA": 18.7}, "static_permittivity_normal_to_the_film": {"r²SCAN+rVV10": 20.9, "r²SCAN": 21.2, "PBEsol": 21.7, "LDA": 20.8}, "static_permittivity's_principal_values": {"r²SCAN+rVV10": [16.1, 19.4, 21.1], "r²SCAN": [16.6, 20.0, 21.4], "PBEsol": [16.9, 20.3, 21.8], "LDA": [16.0, 19.1, 20.9]}, "mean_optical_permittivity": {"r²SCAN+rVV10": 4.54, "r²SCAN": 4.51, "PBEsol": 4.91, "LDA": 4.94}, "gap_eV": {"r²SCAN+rVV10": 4.07, "r²SCAN": 4.14, "PBEsol": 3.6, "LDA": 3.53, "HSE06": 5.12}, "lattice_constants_A": {"r²SCAN+rVV10": [5.421, 5.195, 5.105], "r²SCAN": [5.439, 5.208, 5.119], "PBEsol": [5.417, 5.195, 5.106], "LDA": [5.368, 5.153, 5.06]}, "what_explains_them_in_r²SCAN+rVV10": {"angles_deg": [90.1, 99.1, 90.0], "volume_per_cation_site_A3": 35.48, "density_g_per_cm3": 9.711, "by_element": {"La": {"coordination": 6.1, "bond_A": 2.357, "bader_charge_e": 2.14, "mean_born_charge_e": 4.29, "shift_against_O_pm_per_MV_per_cm": 1.07}, "Hf": {"coordination": 6.5, "bond_A": 2.129, "bader_charge_e": 2.72, "mean_born_charge_e": 5.11, "shift_against_O_pm_per_MV_per_cm": 0.65}, "O": {"coordination": 3.3, "bond_A": 2.138, "bader_charge_e": -1.36, "mean_born_charge_e": -2.57}}, "mean_stress_in_the_plane_GPa": 3.4, "vacancies'_and_guest_anions'_sites": [{"what": "anion vacancy", "bonded_sites": ["Hf", "Hf", "La"], "nearest_dopant_A": 2.1}], "effective_polar_frequency_per_cm": 319, "ions'_part_of_the_permittivity_33": {"linear": 16.3, "between fields of ±1 MV/cm": 16.3}}}}, "changes": {"from": "HfO2 with La on 6.25% of the cation sites and compensating vacancies on 1.56% of the O sites, as a (001) film at 0% biaxial strain", "the polar phase's static permittivity normal to the film": {"r²SCAN+rVV10": 5.4, "PBEsol": 6.3, "LDA": 3.3, "methods_agree_on_the_sign": "yes"}, "the polar phase's e33, in C/m²": {"r²SCAN+rVV10": -1.49, "PBEsol": -1.59, "LDA": -0.9, "methods_agree_on_the_sign": "yes"}, "the polar phase's d33 with its plane clamped, in pm/V": {"r²SCAN+rVV10": -6.67, "PBEsol": -8.89, "LDA": -3.59, "methods_agree_on_the_sign": "yes"}}, "r²SCAN+rVV10_structure_of_the_polar_phase": {"cell_A": [[10.843, 0.0, 0.0], [0.0, 10.389, 0.0], [-0.042, 0.047, 10.026]], "fractional_positions": {"La": "0.9941 0.9986 0.9992; 0.7555 0.5038 0.7542", "Hf": "0.9860 0.9925 0.4992; 0.0245 0.7501 0.7426; 0.0231 0.7502 0.2455; 0.9900 0.4901 0.0008; 0.9814 0.4943 0.4967; 0.0127 0.2599 0.7492; 0.0155 0.2623 0.2546; 0.7700 0.9920 0.7415; 0.7652 0.0000 0.2576; 0.7397 0.7701 0.0248; 0.7328 0.7600 0.4961; 0.7655 0.4935 0.2444; 0.7297 0.2520 0.9970; 0.7323 0.2563 0.4986; 0.4848 0.9897 0.9994; 0.4797 0.9953 0.4967; 0.4992 0.7635 0.7432; 0.5141 0.7542 0.2495; 0.4855 0.4899 0.0057; 0.4863 0.4875 0.5052; 0.5124 0.2487 0.7489; 0.5159 0.2558 0.2497; 0.2604 0.9925 0.7509; 0.2663 0.9948 0.2479; 0.2401 0.7519 0.9978; 0.2356 0.7560 0.4969; 0.2664 0.4862 0.7475; 0.2695 0.4924 0.2534; 0.2340 0.2614 0.0046; 0.2317 0.2546 0.5008", "O": "0.8412 0.8489 0.8741; 0.8986 0.8626 0.6312; 0.8522 0.8713 0.3871; 0.8792 0.8463 0.1413; 0.9467 0.5952 0.8265; 0.8316 0.6067 0.5601; 0.9342 0.5917 0.3155; 0.8135 0.5897 0.0570; 0.8678 0.3442 0.8848; 0.8915 0.3597 0.6228; 0.8536 0.3642 0.3779; 0.8955 0.3706 0.1347; 0.9236 0.0956 0.8002; 0.8135 0.0897 0.5639; 0.9329 0.0970 0.3229; 0.8090 0.1017 0.0876; 0.6002 0.8531 0.8881; 0.6380 0.8827 0.6336; 0.6001 0.8834 0.3826; 0.6378 0.8992 0.1348; 0.5837 0.6423 0.5974; 0.6849 0.6596 0.3225; 0.5767 0.6506 0.0802; 0.5992 0.3734 0.8826; 0.6296 0.3748 0.6218; 0.6078 0.3918 0.3739; 0.6419 0.3855 0.1265; 0.6749 0.1411 0.8303; 0.5675 0.1472 0.5773; 0.6756 0.1562 0.3292; 0.5617 0.1542 0.0772; 0.3584 0.8587 0.8720; 0.3858 0.8612 0.6199; 0.3540 0.8614 0.3723; 0.3962 0.8580 0.1229; 0.4555 0.5936 0.8317; 0.3289 0.5981 0.5816; 0.4349 0.5961 0.3336; 0.3274 0.5944 0.0804; 0.3569 0.3632 0.8792; 0.3889 0.3574 0.6294; 0.3594 0.3613 0.3813; 0.3896 0.3578 0.1304; 0.4287 0.0873 0.8240; 0.3172 0.0954 0.5778; 0.4297 0.0947 0.3252; 0.3171 0.0902 0.0727; 0.1215 0.8733 0.8651; 0.1441 0.8900 0.6188; 0.1034 0.8854 0.3744; 0.1537 0.8768 0.1313; 0.1948 0.6470 0.8251; 0.0777 0.6514 0.5726; 0.1842 0.6521 0.3262; 0.0717 0.6568 0.0711; 0.1119 0.3865 0.8780; 0.1419 0.3881 0.6288; 0.1093 0.3894 0.3794; 0.1456 0.4040 0.1276; 0.1743 0.1479 0.8348; 0.0683 0.1568 0.5739; 0.1827 0.1540 0.3284; 0.0765 0.1806 0.0861"}}, "notes_on_the_results": {"doubts": ["The polar phase's softest strain has a modulus of 27 GPa in r²SCAN+rVV10, 19 GPa in PBEsol and 48 GPa in LDA, so the constants d that involve it are uncertain."]}, "run_times": ["one phase's search with PET-MAD, and its r²SCAN+rVV10 relaxations in our DFT code, 3 runs (95 atoms): 858 to 1,391 s each on 4 vCPUs (AMD EPYC).", "one phase's search with PET-MAD, and its r²SCAN+rVV10 relaxations in our DFT code, 3 runs (95 atoms): 836 to 1,743 s each on 8 vCPUs (AMD EPYC).", "one phase's r²SCAN+rVV10 relaxations in our DFT code as a clamped film, with starts and steps from PET-MAD, 3 runs (95 atoms): 298 to 709 s each on 8 vCPUs (AMD EPYC, Intel Xeon).", "r²SCAN+rVV10 relaxations and responses to fields and strains, for 2 phases, in our DFT code (95 atoms): 3,307 s on 16 vCPUs (AMD EPYC).", "the phases relaxed again in r²SCAN, in our DFT code, with steps from PET-MAD (95 atoms): 247 s on 8 vCPUs (AMD EPYC).", "r²SCAN relaxations and responses to fields and strains, for 1 phase, in our DFT code (95 atoms): 377 s on 16 vCPUs (AMD EPYC).", "the phases relaxed again in PBEsol, in our DFT code, with steps from PET-MAD (95 atoms): 165 s on 8 vCPUs (AMD EPYC).", "PBEsol relaxations and responses to fields and strains, for 2 phases, in our DFT code (95 atoms): 2,040 s on 16 vCPUs (Intel Xeon).", "the phases relaxed again in LDA, in our DFT code, with steps from PET-MAD (95 atoms): 473 s on 8 vCPUs (Intel Xeon).", "LDA relaxations and responses to fields and strains, for 2 phases, in our DFT code (95 atoms): 1,342 s on 16 vCPUs (AMD EPYC).", "HSE06 single points in our DFT code, with a search for lower electronic states (95 atoms): 24 s on one H100."]}